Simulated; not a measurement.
{"formula": "RbTlCl2", "space_group": "P4/mmm", "property": "refractive index and optical absorption", "method": {"name": "r²SCAN with spin–orbit coupling, by independent particles, with the shift that would give HSE06's gap without the coupling, and without excitons, local fields or phonons", "program": "dft", "known_error": "In our tests it missed 15 measured gaps of compounds of Tl, Pb or Bi by 0.4 eV on average, mostly too low, and eight refractive indices were 4% too high."}, "notes": ["Each transition is smeared by 0.1 eV, which limits how well an onset is placed.", "In our tests on five halides of Tl or Pb, HSE06's gap with the coupling was 0.4 to 1.0 eV narrower than the measured one.", "The remaining notes are on the crystal's structure and ground state.", "Without spin–orbit coupling, the gap in r²SCAN+rVV10 of a halide of Tl or Pb is typically about 10% too narrow.", "With spin–orbit coupling a gap in r²SCAN+rVV10 is usually too narrow, so it needn't be nearer the real one than the gap without."], "structure": {"cell": {"a": 5.429, "c": 3.83}, "sites": [["Rb", "1a", 0, 0, 0], ["Tl", "1c", 0.5, 0.5, 0], ["Cl", "2e", 0, 0.5, 0.5]], "relaxed_in": "r²SCAN+rVV10", "starting_structure": "a calculated one from the Alexandria database"}, "values": {"refractive_index_at_long_wavelengths": 2.0, "electronic_permittivity": 3.99, "refractive_index_at_589_nm": 2.08, "birefringence_at_long_wavelengths": 0.004, "birefringence_at_589_nm": 0.005, "abbe_number": 16, "onset_of_direct_absorption_at_1_per_μm_eV": 3.37, "onset_above_band_gap_eV": 0.72, "onset_of_direct_absorption_at_10_per_μm_eV": 4.16, "direct_absorption_at_589_nm_per_μm": 0, "efficiency_of_an_ideal_solar_cell_0.5_μm_thick_by_direct_absorption_percent": 1.5}, "ground_state": {"method": "r²SCAN+rVV10", "program": "dft", "energy_above_hull_meV_per_atom": 1, "magnetic_order": "none"}, "notes_on_the_results": {"notes": ["Every transition is moved up by 0.38 eV, which without the coupling would make the least direct gap 3.60 eV, as in HSE06. The coupling narrows r²SCAN's least direct gap by 0.35 eV, to 2.87 eV, which the shift makes 3.25 eV. It narrows r²SCAN's band gap by 0.34 eV, and the same change turns the 3.00 eV in HSE06 into 2.65 eV.", "Some polarisation reaches 1 per μm at 3.27 eV, and at 3.65 eV all of them do, a spread of 0.38 eV. By axis, it is first reached at 3.65 eV across c and 3.27 eV along c.", "Up to 10 eV, the mean ε₂, smoothed by 0.1 eV, has a peak of 5.9 at 4.9 eV.", "Sunlight (AM1.5G) offers 4.5 mA/cm² above the band gap of 2.65 eV, of which a film 500 nm thick on a mirror, with no reflection at its front, absorbs 0.7 by direct transitions. With only the radiative loss of a perfect absorber with that gap, a film's efficiency would be 1.5%. With so indirect a gap a real film also absorbs with a phonon's help, as silicon does, and could be far more efficient.", "Without the coupling, by the same functional and shift, absorption would reach 1 per μm at 3.74 eV, which is 0.74 eV above its band gap of 3.00 eV; the spread between polarisations would be 0.61 eV; the index at 589 nm would be 2.04; the Abbe number would be 19.4; a film's efficiency would be 0.4%."]}, "run_times": {"this_property": ["r²SCAN single point, 2 runs (4 atoms): 3 s (72 k-points) and 3 s (320 k-points) on 4 vCPUs (AMD EPYC).", "r²SCAN single point with band energies, 2 runs (4 atoms, 72 k-points): 3 s (bands at 20 k-points) and 5 s (bands at 73 k-points) on 4 vCPUs (AMD EPYC).", "HSE06 single point with band energies (4 atoms, 108 k-points, bands at 2 k-points): 9 s on 16 vCPUs (Intel Xeon).", "r²SCAN+SOC single point with band energies (4 atoms, 72 k-points, with a search for the band edges over many further k-points): 3 s on 16 vCPUs (Intel Xeon).", "r²SCAN+SOC single point with independent-particle optics (4 atoms, 175 k-points, 37,800-point k-mesh for the optics, 78 bands): 4.6 min on 16 vCPUs (Intel Xeon).", "r²SCAN single point with independent-particle optics (4 atoms, 175 k-points, 37,800-point k-mesh for the optics, 39 bands): 61 s on 16 vCPUs (Intel Xeon).", "r²SCAN single point with independent-particle optics (4 atoms, 144 k-points, 36-point k-mesh for the optics, 39 bands, k·p interpolation between the k-points): 13 s on 4 vCPUs (AMD EPYC).", "Together these used 95 vCPU-minutes."]}}